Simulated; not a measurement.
{"material": "amorphous AlTaO₄ on InP", "family": "amorphous insulators on silicon, germanium and other cubic channels", "design": {"channel": "InP", "host": "Ta", "guest": "Al", "share": 0.5, "nitrogen": 0}, "what": "one periodic stack of amorphous AlTaO₄ and InP(001), with two interfaces", "formula": "Al25In48Ta25O112P40", "method": "A stack is periodic, with two abrupt interfaces on InP(001), and has no native oxide, interlayer, hydrogen or fixed charge. Both of the channel's faces end in In. The insulator has just enough extra anions to take the electrons of the faces' cut bonds. The insulator was melted and quenched between the faces by the learned potential PET-MAD, with every mass set to 25 u, under restraints that keep the channel whole, its back bonds free of anions, the anions apart and the film unpolarised. Then r²SCAN relaxed it for up to about eight steps at one k-point, with the channel's inner planes held, and lined up the two sides by the potentials at their atoms. The insulator's edges are medians over 6 cells of the glass alone, which PET-MAD quenched and r²SCAN relaxed. They are from PBE0 with 1/ε∞ of exact exchange, in one snapshot of PET-MAD's zero-point and 300 K vibrations. The channel's edges are HSE06's at r²SCAN's lattice, with the valence edge raised as spin–orbit coupling raises r²SCAN's. The code is our DFT code, but for the channel's lattice and spin–orbit shift and the glass's ε∞, which are VASP's.", "check_against_measurements": {"summary": "This method failed its check, against internal photoemission from one group on 12 channels and photoemission from seven groups on silicon. Between channels, a change in the insulator's conduction edge over the channel's valence edge was 0.68 eV off (root mean square), where 0.5 was allowed and predicting no change gives 0.70. A change of insulator was 0.69 eV off for electrons, against 0.64, and 0.87 for holes, against 0.92. Without silica, both were about twice as far off as predicting no change. Against internal photoemission, the conduction edges of insulators other than silica lay 0.5 eV too low on silicon, on average, and 0.5 eV too high on germanium. Barriers for holes were 0.7 eV too high on average, and Al₂O₃'s and HfO₂'s on silicon 0.9 to 2.3 eV too high. Nine of the alloy channels weren't compared, SiGe among them. The channel's gap, which the barrier for electrons subtracts, is unchecked, as are the density, the permittivity and the bonds.", "properties": {}}, "caveats": ["The potential feels no long-range field, and it sets where the ions near the interface end up, and so the interface's dipole. Melting eight pairs again in r²SCAN moved their mean barriers by up to 0.7 eV, and the standard errors leave that out.", "A stack has a gap if r²SCAN gives it over 0.3 eV at its one k-point. The others are averaged in, and the mean is unsound if they are the majority.", "By our own rule, a cell is partly crystallised if its cations' strongest Bragg peak is over half a perfect crystal's. Glassy ones have 0.15 to 0.4 of it, and some lie between.", "The hybrid's gaps of these glasses can miss those of real films by about 2 eV either way. Silica's is 9.9 eV against a measured 8.9 (Afanas'ev and Stesmans, 2000)."], "against_photoemission": "This very pair wasn't compared. In the check's Al₂O₃ on InP, the insulator's conduction edge over the channel's valence edge is within 0.1 eV of one group's measured value, and the barrier for holes is 1.08 eV above what follows from that group's gap of the insulator. This design may miss by another amount.", "this_stack": {"electron_barrier_ev": 2.244, "hole_barrier_ev": 2.788, "r2scan_gap_at_one_k_point_ev": 1.796}, "mean_of_all_stacks": {"electron_barrier_ev": 2.459, "hole_barrier_ev": 2.573, "percent_with_a_gap": 100.0}, "partly_crystallised": false, "strongest_bragg_peak_of_the_cations": 0.248, "mean_atom_of_the_channel_faces": {"bonds_to_insulator_anions": 2.625, "bonds_to_insulator_cations": 0.438, "bonds_along_the_face": 0.0, "share_with_under_four_bonds": 0.0}, "largest_force_left_ev_angstrom": 0.18, "quench_ps": 14.1, "structure_from_learned_potential": {"lattice_angstrom": [[11.81, 0.0, 0.0], [0.0, 11.81, 0.0], [0.0, 0.0, 32.811]], "sites_fractional": [["In", 0.0119, 0.9919, 0.4461], ["In", 0.2197, 0.2289, 0.4546], ["In", 0.9926, 0.4767, 0.4487], ["In", 0.2727, 0.7612, 0.439], ["In", 0.499, 0.0053, 0.4485], ["In", 0.7611, 0.2536, 0.4469], ["In", 0.485, 0.5141, 0.451], ["In", 0.7343, 0.739, 0.4432], ["P", 0.1252, 0.3651, 0.4043], ["P", 0.3718, 0.1357, 0.4079], ["P", 0.1272, 0.8683, 0.4003], ["P", 0.3757, 0.6192, 0.3976], ["P", 0.6181, 0.3793, 0.4101], ["P", 0.8847, 0.1231, 0.4043], ["P", 0.6215, 0.8787, 0.4024], ["P", 0.8732, 0.613, 0.4062], ["In", 0.0005, 0.2482, 0.3583], ["In", 0.2545, 0.0052, 0.3604], ["In", 0.9945, 0.7431, 0.3599], ["In", 0.2438, 0.4932, 0.3586], ["In", 0.5001, 0.2526, 0.3616], ["In", 0.7522, 0.0014, 0.3605], ["In", 0.5022, 0.7525, 0.3579], ["In", 0.744, 0.4954, 0.3606], ["P", 0.125, 0.125, 0.3149], ["P", 0.375, 0.375, 0.3149], ["P", 0.125, 0.625, 0.3149], ["P", 0.375, 0.875, 0.3149], ["P", 0.625, 0.125, 0.3149], ["P", 0.875, 0.375, 0.3149], ["P", 0.625, 0.625, 0.3149], ["P", 0.875, 0.875, 0.3149], ["In", 0.0, 0.0, 0.2699], ["In", 0.25, 0.25, 0.2699], ["In", 0.0, 0.5, 0.2699], ["In", 0.25, 0.75, 0.2699], ["In", 0.5, 0.0, 0.2699], ["In", 0.75, 0.25, 0.2699], ["In", 0.5, 0.5, 0.2699], ["In", 0.75, 0.75, 0.2699], ["P", 0.125, 0.375, 0.225], ["P", 0.375, 0.125, 0.225], ["P", 0.125, 0.875, 0.225], ["P", 0.375, 0.625, 0.225], ["P", 0.625, 0.375, 0.225], ["P", 0.875, 0.125, 0.225], ["P", 0.625, 0.875, 0.225], ["P", 0.875, 0.625, 0.225], ["In", 0.0, 0.25, 0.18], ["In", 0.25, 0.0, 0.18], ["In", 0.0, 0.75, 0.18], ["In", 0.25, 0.5, 0.18], ["In", 0.5, 0.25, 0.18], ["In", 0.75, 0.0, 0.18], ["In", 0.5, 0.75, 0.18], ["In", 0.75, 0.5, 0.18], ["P", 0.125, 0.125, 0.135], ["P", 0.375, 0.375, 0.135], ["P", 0.125, 0.625, 0.135], ["P", 0.375, 0.875, 0.135], ["P", 0.625, 0.125, 0.135], ["P", 0.875, 0.375, 0.135], ["P", 0.625, 0.625, 0.135], ["P", 0.875, 0.875, 0.135], ["In", 0.9948, 0.0044, 0.0893], ["In", 0.2466, 0.2531, 0.0891], ["In", 0.9948, 0.5028, 0.0892], ["In", 0.2571, 0.7417, 0.09], ["In", 0.509, 0.9928, 0.089], ["In", 0.7479, 0.2522, 0.0888], ["In", 0.4989, 0.5048, 0.0884], ["In", 0.7476, 0.7496, 0.0885], ["P", 0.1154, 0.3754, 0.043], ["P", 0.3828, 0.1278, 0.0488], ["P", 0.1294, 0.8723, 0.0514], ["P", 0.3734, 0.62, 0.0381], ["P", 0.6354, 0.3915, 0.0431], ["P", 0.8615, 0.1226, 0.0416], ["P", 0.6205, 0.8621, 0.0404], ["P", 0.8658, 0.6187, 0.0434], ["In", 0.014, 0.2274, 0.9995], ["In", 0.2636, 0.9882, 0.0071], ["In", 0.9976, 0.7548, 0.0069], ["In", 0.2325, 0.5017, 0.9946], ["In", 0.4991, 0.268, 0.0064], ["In", 0.7448, 0.9852, 0.9936], ["In", 0.4749, 0.7541, 0.9871], ["In", 0.7817, 0.4737, 0.9884], ["O", 0.7345, 0.3927, 0.7631], ["O", 0.9307, 0.6969, 0.6279], ["O", 0.3581, 0.6009, 0.5735], ["O", 0.0102, 0.9559, 0.5129], ["Al", 0.8851, 0.2936, 0.6195], ["Al", 0.1858, 0.9101, 0.7456], ["O", 0.2516, 0.8701, 0.8731], ["O", 0.2407, 0.8283, 0.7865], ["Al", 0.9003, 0.6601, 0.7464], ["O", 0.6465, 0.2164, 0.7094], ["O", 0.2057, 0.4464, 0.5656], ["O", 0.8849, 0.6077, 0.7961], ["O", 0.7071, 0.9545, 0.7456], ["O", 0.7452, 0.8994, 0.9374], ["O", 0.1388, 0.6424, 0.5699], ["O", 0.5168, 0.0333, 0.5114], ["O", 0.5079, 0.7452, 0.6297], ["O", 0.7562, 0.2117, 0.6287], ["O", 0.9755, 0.1532, 0.9398], ["O", 0.6712, 0.0195, 0.6678], ["O", 0.9437, 0.7277, 0.9455], ["O", 0.2719, 0.7154, 0.5019], ["Ta", 0.6261, 0.2763, 0.6524], ["Al", 0.8713, 0.8318, 0.9171], ["Ta", 0.2126, 0.8619, 0.6468], ["O", 0.2627, 0.7088, 0.6379], ["Ta", 0.7335, 0.0111, 0.6161], ["O", 0.1241, 0.1308, 0.5587], ["Al", 0.84, 0.3479, 0.5291], ["O", 0.0241, 0.6104, 0.7235], ["O", 0.5536, 0.1779, 0.8768], ["Al", 0.6018, 0.7003, 0.6657], ["O", 0.3638, 0.1089, 0.944], ["O", 0.6627, 0.3627, 0.8921], ["O", 0.1722, 0.4829, 0.9332], ["O", 0.355, 0.716, 0.9321], ["Ta", 0.4866, 0.5523, 0.7497], ["O", 0.4802, 0.7793, 0.5391], ["O", 0.7465, 0.2986, 0.9641], ["O", 0.5719, 0.7339, 0.9341], ["O", 0.5949, 0.375, 0.6041], ["O", 0.4936, 0.1791, 0.6494], ["O", 0.2598, 0.9333, 0.5372], ["Ta", 0.6046, 0.2854, 0.7704], ["O", 0.4151, 0.9201, 0.9814], ["Ta", 0.8727, 0.8649, 0.5164], ["O", 0.8855, 0.8509, 0.4593], ["O", 0.6658, 0.4121, 0.6775], ["O", 0.766, 0.4706, 0.5426], ["O", 0.0238, 0.7909, 0.8243], ["O", 0.5157, 0.4041, 0.7382], ["O", 0.1325, 0.7015, 0.8954], ["O", 0.9389, 0.4847, 0.9535], ["Ta", 0.0385, 0.4868, 0.6894], ["O", 0.4826, 0.516, 0.8956], ["O", 0.1763, 0.3922, 0.8301], ["Al", 0.2323, 0.7938, 0.9202], ["O", 0.9387, 0.7549, 0.5473], ["O", 0.2859, 0.0237, 0.7359], ["O", 0.7786, 0.9938, 0.5293], ["Al", 0.7263, 0.0028, 0.7989], ["O", 0.1523, 0.0764, 0.4733], ["O", 0.4888, 0.0485, 0.722], ["O", 0.0298, 0.1958, 0.8546], ["O", 0.5996, 0.5889, 0.7849], ["O", 0.7865, 0.7747, 0.8772], ["O", 0.9505, 0.3051, 0.5669], ["Ta", 0.1225, 0.2871, 0.5629], ["Al", 0.7695, 0.4463, 0.7132], ["O", 0.4389, 0.0211, 0.8185], ["O", 0.4932, 0.3033, 0.9353], ["Al", 0.9198, 0.2033, 0.8926], ["O", 0.727, 0.7774, 0.5083], ["O", 0.7782, 0.5838, 0.7324], ["O", 0.1357, 0.0996, 0.9862], ["O", 0.9019, 0.4099, 0.6936], ["Al", 0.3554, 0.8417, 0.5165], ["Al", 0.9842, 0.6437, 0.8333], ["O", 0.1492, 0.3848, 0.7024], ["O", 0.5941, 0.638, 0.4716], ["O", 0.6608, 0.1118, 0.4622], ["Ta", 0.0492, 0.5853, 0.9317], ["O", 0.5413, 0.7388, 0.8603], ["Ta", 0.3597, 0.0997, 0.7805], ["Al", 0.4761, 0.6882, 0.5836], ["Ta", 0.2741, 0.5246, 0.8156], ["O", 0.3893, 0.8721, 0.4648], ["O", 0.1734, 0.901, 0.9519], ["O", 0.6303, 0.0785, 0.5813], ["O", 0.5827, 0.3409, 0.821], ["O", 0.9474, 0.5766, 0.8792], ["O", 0.7348, 0.2423, 0.522], ["O", 0.3441, 0.9642, 0.6469], ["O", 0.746, 0.8583, 0.6037], ["Al", 0.1477, 0.0182, 0.5247], ["O", 0.2941, 0.2098, 0.6856], ["O", 0.8633, 0.9837, 0.8097], ["O", 0.5968, 0.6102, 0.5624], ["Ta", 0.2337, 0.5617, 0.5212], ["Al", 0.5358, 0.0415, 0.8588], ["O", 0.5989, 0.1058, 0.9649], ["O", 0.1775, 0.3019, 0.5091], ["O", 0.7818, 0.1453, 0.8967], ["Ta", 0.0394, 0.9991, 0.9495], ["Ta", 0.3883, 0.0882, 0.6793], ["O", 0.121, 0.6455, 0.9815], ["O", 0.3252, 0.3371, 0.9841], ["O", 0.3193, 0.6548, 0.8453], ["Al", 0.6025, 0.7026, 0.5195], ["O", 0.8259, 0.4273, 0.6169], ["O", 0.659, 0.1343, 0.781], ["Ta", 0.697, 0.4939, 0.5934], ["O", 0.1738, 0.2838, 0.6168], ["Al", 0.4817, 0.0176, 0.9495], ["O", 0.7417, 0.5143, 0.8428], ["Al", 0.797, 0.7415, 0.633], ["Ta", 0.6592, 0.0951, 0.5215], ["Ta", 0.6674, 0.222, 0.9236], ["O", 0.7018, 0.6217, 0.6326], ["O", 0.8892, 0.3579, 0.4786], ["O", 0.1081, 0.5437, 0.4887], ["O", 0.8907, 0.346, 0.8881], ["O", 0.9726, 0.2158, 0.6524], ["Ta", 0.503, 0.3736, 0.8731], ["O", 0.3258, 0.5628, 0.7627], ["Ta", 0.3274, 0.257, 0.9348], ["Al", 0.6372, 0.0666, 0.72], ["O", 0.1255, 0.6068, 0.818], ["Al", 0.0271, 0.7265, 0.5894], ["O", 0.0885, 0.5253, 0.6378], ["O", 0.132, 0.0202, 0.6553], ["O", 0.4043, 0.4456, 0.828], ["Al", 0.9616, 0.8963, 0.7895], ["O", 0.242, 0.1545, 0.814], ["O", 0.889, 0.8068, 0.7489], ["O", 0.3093, 0.4533, 0.6463], ["Al", 0.4652, 0.6647, 0.8992], ["O", 0.939, 0.9345, 0.9856], ["O", 0.6484, 0.954, 0.8419], ["O", 0.7293, 0.7828, 0.6809], ["O", 0.1792, 0.2354, 0.9123], ["O", 0.4434, 0.2251, 0.7693], ["Al", 0.8007, 0.879, 0.7141], ["O", 0.8945, 0.0387, 0.6048], ["O", 0.5219, 0.9568, 0.9033], ["O", 0.5255, 0.6342, 0.7043], ["Al", 0.7438, 0.5384, 0.7902], ["Ta", 0.175, 0.2501, 0.854], ["O", 0.9737, 0.9372, 0.903], ["O", 0.8919, 0.9714, 0.6859], ["Ta", 0.2396, 0.5631, 0.6131], ["O", 0.0971, 0.8484, 0.6087], ["O", 0.3523, 0.4929, 0.4917], ["Ta", 0.1944, 0.7685, 0.8358], ["Ta", 0.9838, 0.0585, 0.6521], ["O", 0.7275, 0.5426, 0.9348], ["O", 0.0632, 0.9651, 0.7623], ["Ta", 0.8079, 0.4794, 0.8917], ["Al", 0.2365, 0.3301, 0.6624], ["O", 0.3516, 0.2936, 0.8768], ["Ta", 0.641, 0.8293, 0.8893], ["O", 0.1773, 0.8338, 0.6999]]}, "structure_after_r2scan": {"lattice_angstrom": [[11.81, 0.0, 0.0], [0.0, 11.81, 0.0], [0.0, 0.0, 32.811]], "sites_fractional": [["In", 0.0092, 0.9903, 0.4509], ["In", 0.2236, 0.2222, 0.4589], ["In", 0.9899, 0.477, 0.4483], ["In", 0.2729, 0.7669, 0.4407], ["In", 0.5008, 0.0095, 0.4529], ["In", 0.7566, 0.2565, 0.4473], ["In", 0.4796, 0.5151, 0.452], ["In", 0.7349, 0.737, 0.4456], ["P", 0.1282, 0.361, 0.4077], ["P", 0.3714, 0.1333, 0.4097], ["P", 0.1244, 0.8724, 0.4024], ["P", 0.3726, 0.6231, 0.3988], ["P", 0.6155, 0.3828, 0.4099], ["P", 0.8816, 0.1208, 0.4073], ["P", 0.6221, 0.8805, 0.4058], ["P", 0.8722, 0.6138, 0.4062], ["In", 0.9997, 0.2461, 0.3601], ["In", 0.2535, 0.0048, 0.3609], ["In", 0.9954, 0.7447, 0.3603], ["In", 0.2433, 0.4921, 0.3594], ["In", 0.499, 0.2517, 0.3622], ["In", 0.7517, 0.0003, 0.3611], ["In", 0.5041, 0.7544, 0.359], ["In", 0.7436, 0.4957, 0.3603], ["P", 0.125, 0.125, 0.3149], ["P", 0.375, 0.375, 0.3149], ["P", 0.125, 0.625, 0.3149], ["P", 0.375, 0.875, 0.3149], ["P", 0.625, 0.125, 0.3149], ["P", 0.875, 0.375, 0.3149], ["P", 0.625, 0.625, 0.3149], ["P", 0.875, 0.875, 0.3149], ["In", 0.0, 0.0, 0.2699], ["In", 0.25, 0.25, 0.2699], ["In", 0.0, 0.5, 0.2699], ["In", 0.25, 0.75, 0.2699], ["In", 0.5, 0.0, 0.2699], ["In", 0.75, 0.25, 0.2699], ["In", 0.5, 0.5, 0.2699], ["In", 0.75, 0.75, 0.2699], ["P", 0.125, 0.375, 0.225], ["P", 0.375, 0.125, 0.225], ["P", 0.125, 0.875, 0.225], ["P", 0.375, 0.625, 0.225], ["P", 0.625, 0.375, 0.225], ["P", 0.875, 0.125, 0.225], ["P", 0.625, 0.875, 0.225], ["P", 0.875, 0.625, 0.225], ["In", 0.0, 0.25, 0.18], ["In", 0.25, 0.0, 0.18], ["In", 0.0, 0.75, 0.18], ["In", 0.25, 0.5, 0.18], ["In", 0.5, 0.25, 0.18], ["In", 0.75, 0.0, 0.18], ["In", 0.5, 0.75, 0.18], ["In", 0.75, 0.5, 0.18], ["P", 0.125, 0.125, 0.135], ["P", 0.375, 0.375, 0.135], ["P", 0.125, 0.625, 0.135], ["P", 0.375, 0.875, 0.135], ["P", 0.625, 0.125, 0.135], ["P", 0.875, 0.375, 0.135], ["P", 0.625, 0.625, 0.135], ["P", 0.875, 0.875, 0.135], ["In", 0.9945, 0.0055, 0.0893], ["In", 0.2459, 0.2549, 0.0892], ["In", 0.9943, 0.5038, 0.0893], ["In", 0.2563, 0.7431, 0.0899], ["In", 0.5081, 0.9942, 0.0891], ["In", 0.7457, 0.2554, 0.0887], ["In", 0.4985, 0.5057, 0.0882], ["In", 0.7474, 0.7499, 0.0887], ["P", 0.1174, 0.3802, 0.0429], ["P", 0.386, 0.1338, 0.0493], ["P", 0.1327, 0.8776, 0.0515], ["P", 0.3764, 0.626, 0.0382], ["P", 0.6381, 0.3975, 0.0429], ["P", 0.8633, 0.1275, 0.0422], ["P", 0.624, 0.8666, 0.0407], ["P", 0.8679, 0.6226, 0.0431], ["In", 0.0146, 0.2326, 0.0004], ["In", 0.2674, 0.9962, 0.0074], ["In", 0.0008, 0.7604, 0.0076], ["In", 0.235, 0.5089, 0.9952], ["In", 0.5032, 0.2718, 0.0067], ["In", 0.7496, 0.9912, 0.9945], ["In", 0.4799, 0.7634, 0.9883], ["In", 0.7857, 0.4835, 0.9874], ["O", 0.7451, 0.4044, 0.7637], ["O", 0.9496, 0.7111, 0.6351], ["O", 0.3527, 0.5987, 0.5751], ["O", 0.0089, 0.9505, 0.5175], ["Al", 0.894, 0.2888, 0.6167], ["Al", 0.1987, 0.9243, 0.7465], ["O", 0.2588, 0.8809, 0.8737], ["O", 0.2537, 0.8443, 0.7876], ["Al", 0.9064, 0.6781, 0.7422], ["O", 0.6568, 0.2268, 0.7115], ["O", 0.1904, 0.4513, 0.5675], ["O", 0.8899, 0.6331, 0.7936], ["O", 0.7242, 0.9636, 0.7478], ["O", 0.7508, 0.9059, 0.9382], ["O", 0.1359, 0.6555, 0.572], ["O", 0.5192, 0.028, 0.5167], ["O", 0.5106, 0.7365, 0.6303], ["O", 0.7702, 0.2105, 0.6335], ["O", 0.9814, 0.1612, 0.9395], ["O", 0.7001, 0.016, 0.6758], ["O", 0.9488, 0.7352, 0.9458], ["O", 0.2658, 0.7201, 0.5041], ["Ta", 0.6382, 0.2802, 0.6534], ["Al", 0.8764, 0.8387, 0.9172], ["Ta", 0.2244, 0.8776, 0.6492], ["O", 0.2492, 0.7194, 0.6366], ["Ta", 0.7585, 0.013, 0.6203], ["O", 0.1087, 0.1122, 0.5733], ["Al", 0.8473, 0.3489, 0.5297], ["O", 0.03, 0.6119, 0.7238], ["O", 0.5606, 0.1893, 0.878], ["Al", 0.6135, 0.7026, 0.6647], ["O", 0.3709, 0.1196, 0.9456], ["O", 0.6697, 0.3748, 0.894], ["O", 0.1787, 0.4939, 0.9331], ["O", 0.3591, 0.7263, 0.9331], ["Ta", 0.4983, 0.5631, 0.7508], ["O", 0.4764, 0.7736, 0.5407], ["O", 0.7567, 0.3081, 0.965], ["O", 0.5765, 0.7449, 0.9347], ["O", 0.6045, 0.3729, 0.6045], ["O", 0.5109, 0.1759, 0.652], ["O", 0.2587, 0.9344, 0.543], ["Ta", 0.617, 0.2972, 0.7719], ["O", 0.4218, 0.9296, 0.9822], ["Ta", 0.8683, 0.8631, 0.5193], ["O", 0.8909, 0.8398, 0.4633], ["O", 0.6727, 0.42, 0.6775], ["O", 0.7753, 0.4746, 0.5432], ["O", 0.0339, 0.8035, 0.8219], ["O", 0.5265, 0.4141, 0.7402], ["O", 0.1376, 0.7143, 0.8952], ["O", 0.9416, 0.4948, 0.9498], ["Ta", 0.0432, 0.4844, 0.6915], ["O", 0.4893, 0.5279, 0.8975], ["O", 0.187, 0.4032, 0.8296], ["Al", 0.2377, 0.8046, 0.9204], ["O", 0.9308, 0.7606, 0.555], ["O", 0.2999, 0.0349, 0.7368], ["O", 0.7726, 0.9958, 0.5192], ["Al", 0.74, 0.0106, 0.8003], ["O", 0.1438, 0.0794, 0.4806], ["O", 0.5023, 0.0594, 0.7253], ["O", 0.0366, 0.2063, 0.8543], ["O", 0.6115, 0.6025, 0.7855], ["O", 0.7912, 0.7814, 0.8776], ["O", 0.9629, 0.3103, 0.5657], ["Ta", 0.1347, 0.2819, 0.5696], ["Al", 0.7775, 0.4524, 0.7129], ["O", 0.4506, 0.029, 0.8199], ["O", 0.5018, 0.3124, 0.9375], ["Al", 0.9259, 0.2113, 0.8922], ["O", 0.7262, 0.7709, 0.5115], ["O", 0.7885, 0.5917, 0.7303], ["O", 0.137, 0.1066, 0.9879], ["O", 0.9086, 0.4041, 0.6951], ["Al", 0.3535, 0.8447, 0.5197], ["Al", 0.9918, 0.6574, 0.8311], ["O", 0.1571, 0.385, 0.7042], ["O", 0.5912, 0.6365, 0.4727], ["O", 0.6382, 0.1396, 0.4678], ["Ta", 0.0558, 0.596, 0.9304], ["O", 0.5452, 0.75, 0.8609], ["Ta", 0.3734, 0.1099, 0.7822], ["Al", 0.4746, 0.6811, 0.5845], ["Ta", 0.2833, 0.5364, 0.8157], ["O", 0.3847, 0.879, 0.4684], ["O", 0.1784, 0.9095, 0.9527], ["O", 0.6483, 0.0748, 0.586], ["O", 0.5954, 0.3534, 0.8225], ["O", 0.957, 0.5881, 0.877], ["O", 0.7434, 0.2424, 0.529], ["O", 0.365, 0.9619, 0.6508], ["O", 0.7596, 0.8621, 0.6041], ["Al", 0.1419, 0.0164, 0.5314], ["O", 0.3201, 0.2242, 0.6901], ["O", 0.8772, 0.9912, 0.8106], ["O", 0.594, 0.6033, 0.5633], ["Ta", 0.227, 0.5674, 0.5226], ["Al", 0.5477, 0.0527, 0.8598], ["O", 0.605, 0.1161, 0.966], ["O", 0.2087, 0.2684, 0.5212], ["O", 0.7875, 0.1544, 0.8972], ["Ta", 0.0431, 0.0065, 0.9499], ["Ta", 0.4006, 0.0929, 0.6826], ["O", 0.123, 0.6511, 0.9819], ["O", 0.3285, 0.346, 0.9847], ["O", 0.3254, 0.6654, 0.8466], ["Al", 0.5996, 0.6986, 0.5209], ["O", 0.8316, 0.422, 0.6172], ["O", 0.6729, 0.1439, 0.7823], ["Ta", 0.7053, 0.4942, 0.5934], ["O", 0.2128, 0.28, 0.6182], ["Al", 0.4876, 0.0274, 0.9503], ["O", 0.7573, 0.5221, 0.8413], ["Al", 0.8114, 0.7457, 0.6335], ["Ta", 0.658, 0.0996, 0.5261], ["Ta", 0.6749, 0.2329, 0.9246], ["O", 0.7166, 0.6262, 0.6308], ["O", 0.8871, 0.3576, 0.4783], ["O", 0.1021, 0.5411, 0.4909], ["O", 0.8962, 0.3537, 0.8877], ["O", 0.999, 0.2064, 0.6394], ["Ta", 0.511, 0.3876, 0.8737], ["O", 0.337, 0.5774, 0.7634], ["Ta", 0.3353, 0.2678, 0.9352], ["Al", 0.652, 0.0783, 0.7243], ["O", 0.1344, 0.6191, 0.8176], ["Al", 0.033, 0.7461, 0.5932], ["O", 0.0858, 0.5178, 0.6387], ["O", 0.1578, 0.0326, 0.6593], ["O", 0.4166, 0.4607, 0.8281], ["Al", 0.9703, 0.9073, 0.7857], ["O", 0.255, 0.1625, 0.8162], ["O", 0.9011, 0.8268, 0.7413], ["O", 0.3104, 0.4681, 0.6493], ["Al", 0.4696, 0.6769, 0.8999], ["O", 0.9433, 0.9423, 0.9862], ["O", 0.66, 0.9647, 0.8433], ["O", 0.7376, 0.7875, 0.6797], ["O", 0.1883, 0.2421, 0.9115], ["O", 0.4565, 0.2365, 0.7732], ["Al", 0.8054, 0.9046, 0.7062], ["O", 0.8931, 0.0483, 0.5912], ["O", 0.5308, 0.9681, 0.9042], ["O", 0.5396, 0.6399, 0.7048], ["Al", 0.7555, 0.5528, 0.7891], ["Ta", 0.1818, 0.2606, 0.8538], ["O", 0.9782, 0.9441, 0.9034], ["O", 0.9062, 0.9772, 0.6655], ["Ta", 0.2329, 0.5685, 0.6144], ["O", 0.0911, 0.8824, 0.6111], ["O", 0.3439, 0.4962, 0.4935], ["Ta", 0.2021, 0.7811, 0.8356], ["Ta", 0.0213, 0.0495, 0.6306], ["O", 0.734, 0.5553, 0.9334], ["O", 0.0744, 0.9782, 0.7611], ["Ta", 0.8182, 0.4898, 0.8914], ["Al", 0.2529, 0.3372, 0.6658], ["O", 0.3609, 0.3107, 0.878], ["Ta", 0.6469, 0.8385, 0.89], ["O", 0.1982, 0.8424, 0.7018]]}, "definitions": "The barrier for holes is the channel's valence edge less the insulator's, and that for electrons is the insulator's conduction edge less the channel's. By our own rule, the glass's valence edge passes over one filled level for every 20 anions, which in oxides usually puts it 0.2 to 0.7 eV under the highest, and with nitrogen can put it further. Its conduction edge passes over up to as many empty levels that are spread over fewer than ten atoms.", "run_times": ["r²SCAN and HSE06 on the channel's crystal in our DFT code (8 atoms): 28 s on 16 vCPUs (AMD EPYC).", "melt, quench and vibrations of the glass with PET-MAD, 6 runs (108 atoms): 1,697 to 1,790 s each on 4 vCPUs (AMD EPYC).", "r²SCAN relaxation of the glass in our DFT code, 6 runs (108 atoms): 125 to 575 s each on 16 vCPUs (AMD EPYC).", "levels of the glass in our DFT code, once with HSE06 and twice with dielectric-dependent PBE0, 6 runs (108 atoms): 189 to 618 s each on 16 vCPUs (AMD EPYC, Intel Xeon).", "melt and quench of the insulator on the channel with PET-MAD, 10 runs (250 atoms): 1,145 to 1,664 s each on 16 vCPUs (AMD EPYC).", "r²SCAN relaxation of the stack in our DFT code, 10 runs (250 atoms): 210 to 561 s each on 16 vCPUs (AMD EPYC, Intel Xeon)."]}